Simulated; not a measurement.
{"material": "amorphous La₀.₈Ga₀.₂O₁.₅ on GaN", "family": "amorphous insulators on GaN and silicon carbide", "design": {"channel": "GaN", "host": "La", "guest": "Ga", "share": 0.2, "nitrogen": 0}, "what": "one cell of amorphous La₀.₈Ga₀.₂O₁.₅", "formula": "Ga8La32O60", "method": "Quenched from the melt with the learned potential PET-MAD, which also gave the vibrations, and relaxed with its cell in r²SCAN (our DFT code). The gap with vibrations is from one snapshot, so its difference from the gap at rest is noisy. A gap is at Γ. It passes over one filled level for every 20 anions, and up to as many empty ones that are spread over fewer than ten atoms. The optical permittivity is from r²SCAN in VASP.", "check_against_measurements": {"summary": "Barriers for holes were compared with 18 photoemission values from three groups, mostly of simple oxides on GaN. A change of insulator within one group's values was 0.63 eV off, against 1.03 eV for predicting no change, but among the metal oxides alone it was hardly better than predicting no change. Barriers for electrons failed the same check (1.6 eV off, no better than no change), and oxynitrides, the interface's own dipole and the other properties are unchecked.", "properties": {"barrier for holes": {"bar": "missed, with an error in a change of 0.63 eV, where 0.5 was allowed and predicting no change gives 1.03", "least_change_taken_as_resolved": "0.65 eV"}}, "failed": {"barrier for electrons": "an error in a change of 1.63 eV, against a bar of 0.50 and 1.60 for predicting no change"}}, "known_limit": "Against 12 measured cases on GaN and SiC, ten of this method's conduction edges were within about 0.8 eV, as often high as low. MgO's was about 3 eV too low, and that of an oxide of Al and Ti 1.5 eV too high. So a change in the barrier for electrons between insulators was no better than predicting none.", "caveats": ["By our own rule, a cell is partly crystallised if its cations' strongest Bragg peak is over half a perfect crystal's. Glassy ones have 0.15 to 0.4 of it, and some lie between.", "The hybrid's gaps of these glasses can miss those of real films by about 2 eV either way. Silica's is 9.9 eV against a measured 8.9 (Afanas'ev and Stesmans, 2000), and MgO's barriers on GaN are 2.3 eV for holes and 0.1 for electrons, against a measured 1.2 and 2.8 (Supardan and colleagues, 2019)."], "quench_ps": 14.7, "partly_crystallised": false, "density_g_cm3": 5.938, "optical_permittivity_zz": 4.016, "gap_ev": {"r2scan": 3.419, "hse06": 4.391, "dielectric_dependent_pbe0": 5.116, "dielectric_dependent_pbe0_with_vibrations": 4.997}, "cations": {"Ga": {"anions_around": 4.0, "median_bond_angstrom": 1.852}, "La": {"anions_around": 6.469, "median_bond_angstrom": 2.456}}, "largest_force_left_ev_angstrom": 0.036, "structure_from_learned_potential": {"lattice_angstrom": [[11.809, 0.0, 0.0], [0.0, 11.809, 0.0], [0.0, 0.0, 11.809]], "sites_fractional": [["La", 0.3403, 0.6297, 0.2412], ["La", 0.5261, 0.3823, 0.0666], ["O", 0.449, 0.0774, 0.7349], ["Ga", 0.5506, 0.4621, 0.3587], ["Ga", 0.5977, 0.7288, 0.3284], ["O", 0.8478, 0.0296, 0.8466], ["La", 0.842, 0.8932, 0.9999], ["Ga", 0.8631, 0.9377, 0.722], ["O", 0.7394, 0.2636, 0.8133], ["O", 0.5479, 0.9978, 0.2219], ["La", 0.236, 0.9191, 0.38], ["O", 0.7337, 0.689, 0.2711], ["La", 0.0726, 0.6102, 0.1274], ["La", 0.0213, 0.0899, 0.1978], ["O", 0.3795, 0.9646, 0.0025], ["O", 0.8261, 0.2342, 0.5374], ["O", 0.2212, 0.9388, 0.5846], ["La", 0.3349, 0.5943, 0.8773], ["O", 0.7338, 0.705, 0.6329], ["O", 0.3413, 0.2975, 0.6413], ["La", 0.1231, 0.1198, 0.5588], ["La", 0.6462, 0.1039, 0.8237], ["La", 0.8622, 0.3478, 0.9361], ["O", 0.5843, 0.2662, 0.6014], ["O", 0.2739, 0.1422, 0.4221], ["O", 0.6876, 0.3881, 0.384], ["O", 0.4803, 0.7709, 0.2404], ["O", 0.7493, 0.3847, 0.1077], ["La", 0.5367, 0.8638, 0.0676], ["O", 0.5182, 0.2644, 0.8931], ["La", 0.3939, 0.6901, 0.5627], ["O", 0.8385, 0.9611, 0.1954], ["Ga", 0.679, 0.2618, 0.4804], ["O", 0.2696, 0.7204, 0.4146], ["Ga", 0.6557, 0.8338, 0.5923], ["La", 0.904, 0.371, 0.2793], ["La", 0.9267, 0.8026, 0.2842], ["La", 0.0923, 0.5934, 0.446], ["O", 0.468, 0.5259, 0.6643], ["La", 0.8474, 0.0493, 0.4578], ["O", 0.5413, 0.2205, 0.1558], ["O", 0.9408, 0.7232, 0.4669], ["La", 0.7748, 0.592, 0.0924], ["La", 0.3365, 0.2242, 0.8288], ["La", 0.6156, 0.6805, 0.8261], ["La", 0.4366, 0.1389, 0.5436], ["O", 0.9535, 0.3935, 0.7344], ["O", 0.2654, 0.5073, 0.5331], ["O", 0.5241, 0.8104, 0.6708], ["O", 0.3232, 0.3195, 0.1461], ["O", 0.0244, 0.9984, 0.3835], ["O", 0.9342, 0.571, 0.2714], ["O", 0.2436, 0.4138, 0.8689], ["O", 0.9859, 0.2109, 0.0126], ["O", 0.0685, 0.6075, 0.6594], ["O", 0.1481, 0.195, 0.7385], ["O", 0.7688, 0.5376, 0.8826], ["La", 0.8871, 0.6042, 0.736], ["Ga", 0.3943, 0.4246, 0.5705], ["O", 0.029, 0.9663, 0.0373], ["O", 0.2626, 0.6629, 0.0551], ["La", 0.783, 0.5947, 0.4613], ["O", 0.9141, 0.8032, 0.7844], ["O", 0.0794, 0.2827, 0.2347], ["O", 0.8584, 0.1771, 0.2983], ["O", 0.9281, 0.4568, 0.4756], ["La", 0.3704, 0.1223, 0.1349], ["La", 0.1463, 0.4047, 0.68], ["O", 0.7568, 0.4714, 0.6294], ["O", 0.1106, 0.3094, 0.5084], ["O", 0.2243, 0.1608, 0.9814], ["O", 0.7326, 0.9631, 0.6363], ["O", 0.6893, 0.7513, 0.9928], ["O", 0.2208, 0.0084, 0.2002], ["O", 0.5071, 0.5111, 0.2188], ["O", 0.9171, 0.7273, 0.0867], ["O", 0.4593, 0.7633, 0.9024], ["O", 0.9764, 0.9962, 0.6332], ["La", 0.0537, 0.0844, 0.8737], ["La", 0.3696, 0.9034, 0.7915], ["O", 0.174, 0.9111, 0.8463], ["O", 0.5167, 0.5241, 0.9064], ["O", 0.6481, 0.8515, 0.4294], ["O", 0.4405, 0.3761, 0.4275], ["La", 0.1992, 0.8759, 0.0523], ["O", 0.5574, 0.6106, 0.4278], ["La", 0.7001, 0.1234, 0.1773], ["La", 0.1523, 0.3331, 0.0477], ["La", 0.6109, 0.3992, 0.754], ["Ga", 0.5589, 0.9756, 0.3726], ["O", 0.2893, 0.7241, 0.7261], ["O", 0.1829, 0.5169, 0.2779], ["O", 0.6643, 0.0134, 0.0035], ["O", 0.1189, 0.7831, 0.2351], ["Ga", 0.876, 0.37, 0.5994], ["O", 0.6412, 0.1124, 0.4162], ["O", 0.9842, 0.4625, 0.0436], ["La", 0.1054, 0.8142, 0.6829], ["La", 0.2365, 0.3297, 0.3545], ["O", 0.4307, 0.9575, 0.4511]]}, "structure_after_r2scan": {"lattice_angstrom": [[12.112, -0.057, -0.119], [-0.057, 11.882, 0.073], [-0.119, 0.073, 11.588]], "sites_fractional": [["La", 0.3453, 0.6116, 0.2419], ["La", 0.5684, 0.3829, 0.0496], ["O", 0.4491, 0.0795, 0.7321], ["Ga", 0.5427, 0.4489, 0.3529], ["Ga", 0.5855, 0.7234, 0.3231], ["O", 0.8424, 0.0337, 0.8382], ["La", 0.8405, 0.9026, 0.0008], ["Ga", 0.8662, 0.9379, 0.7182], ["O", 0.7276, 0.28, 0.8509], ["O", 0.5496, 0.9975, 0.2245], ["La", 0.2414, 0.9119, 0.3848], ["O", 0.7201, 0.6909, 0.2687], ["La", 0.0695, 0.6259, 0.1324], ["La", 0.0238, 0.088, 0.1993], ["O", 0.3816, 0.9735, 0.9963], ["O", 0.8269, 0.2339, 0.5407], ["O", 0.2258, 0.9267, 0.5872], ["La", 0.3436, 0.5955, 0.884], ["O", 0.7186, 0.6907, 0.6298], ["O", 0.3344, 0.2919, 0.6386], ["La", 0.1315, 0.1147, 0.5652], ["La", 0.6439, 0.1173, 0.8229], ["La", 0.8776, 0.3639, 0.9296], ["O", 0.596, 0.2545, 0.612], ["O", 0.2702, 0.1421, 0.4226], ["O", 0.6782, 0.3807, 0.3835], ["O", 0.474, 0.7616, 0.2255], ["O", 0.7614, 0.3923, 0.1061], ["La", 0.5363, 0.8709, 0.064], ["O", 0.5128, 0.2793, 0.8756], ["La", 0.3989, 0.6849, 0.5653], ["O", 0.8393, 0.9679, 0.1964], ["Ga", 0.6823, 0.2577, 0.485], ["O", 0.2915, 0.7164, 0.4067], ["Ga", 0.6573, 0.8258, 0.5871], ["La", 0.9122, 0.3724, 0.2625], ["La", 0.9094, 0.8038, 0.2978], ["La", 0.0862, 0.6035, 0.4409], ["O", 0.461, 0.5181, 0.662], ["La", 0.8563, 0.0589, 0.4582], ["O", 0.5413, 0.2187, 0.1347], ["O", 0.919, 0.7088, 0.4813], ["La", 0.7803, 0.6031, 0.0945], ["La", 0.3374, 0.2208, 0.8352], ["La", 0.6207, 0.6873, 0.8289], ["La", 0.4377, 0.1474, 0.5391], ["O", 0.9565, 0.3943, 0.7322], ["O", 0.2576, 0.4973, 0.5245], ["O", 0.5279, 0.8135, 0.6679], ["O", 0.3061, 0.3084, 0.179], ["O", 0.0234, 0.0026, 0.3886], ["O", 0.9113, 0.5762, 0.2659], ["O", 0.2488, 0.4162, 0.8737], ["O", 0.9894, 0.2183, 0.0069], ["O", 0.0716, 0.612, 0.6593], ["O", 0.151, 0.1983, 0.7473], ["O", 0.7774, 0.5495, 0.8758], ["La", 0.8865, 0.6112, 0.7158], ["Ga", 0.3845, 0.4205, 0.5686], ["O", 0.0334, 0.9668, 0.0352], ["O", 0.2567, 0.669, 0.061], ["La", 0.7753, 0.5785, 0.4463], ["O", 0.9149, 0.8032, 0.7817], ["O", 0.0771, 0.2764, 0.2383], ["O", 0.8596, 0.1811, 0.2921], ["O", 0.9335, 0.4565, 0.4653], ["La", 0.3686, 0.1288, 0.1502], ["La", 0.1458, 0.4038, 0.6841], ["O", 0.7646, 0.4605, 0.6193], ["O", 0.0969, 0.298, 0.5205], ["O", 0.2267, 0.1635, 0.9947], ["O", 0.7451, 0.9498, 0.6181], ["O", 0.6918, 0.763, 0.9948], ["O", 0.2232, 0.9957, 0.2031], ["O", 0.5041, 0.4931, 0.2067], ["O", 0.9158, 0.7407, 0.0934], ["O", 0.4613, 0.7663, 0.9022], ["O", 0.9844, 0.0006, 0.6423], ["La", 0.0493, 0.0903, 0.8729], ["La", 0.3748, 0.9037, 0.7814], ["O", 0.1806, 0.9183, 0.843], ["O", 0.5269, 0.5314, 0.9044], ["O", 0.6328, 0.8427, 0.4252], ["O", 0.4372, 0.3659, 0.4301], ["La", 0.2103, 0.887, 0.0403], ["O", 0.5435, 0.5999, 0.4173], ["La", 0.6983, 0.1217, 0.1811], ["La", 0.1574, 0.336, 0.0558], ["La", 0.6154, 0.4078, 0.7443], ["Ga", 0.5605, 0.9765, 0.3782], ["O", 0.2926, 0.7184, 0.7294], ["O", 0.1704, 0.5169, 0.2725], ["O", 0.6654, 0.0188, 0.0002], ["O", 0.0905, 0.759, 0.289], ["Ga", 0.8881, 0.3687, 0.5898], ["O", 0.6463, 0.1122, 0.4143], ["O", 0.9928, 0.4648, 0.0614], ["La", 0.1085, 0.8123, 0.6915], ["La", 0.2249, 0.3303, 0.3649], ["O", 0.4308, 0.9683, 0.4494]]}, "run_times": ["r²SCAN and HSE06 on the channel's crystal in our DFT code (4 atoms): 11 s on 16 vCPUs (Intel Xeon).", "melt, quench and vibrations of the glass with PET-MAD, 6 runs (100 atoms): 1,781 to 2,441 s each on 4 vCPUs (AMD EPYC).", "r²SCAN relaxation of the glass in our DFT code, 6 runs (100 atoms): 227 to 1,000 s each on 16 vCPUs (AMD EPYC, Intel Xeon).", "levels of the glass in our DFT code, once with HSE06 and twice with dielectric-dependent PBE0, 6 runs (100 atoms): 299 to 609 s each on 16 vCPUs (AMD EPYC).", "melt and quench of the insulator on the channel with PET-MAD, 10 runs (277 atoms): 697 to 1,964 s each on 16 vCPUs (AMD EPYC, Intel Xeon).", "r²SCAN relaxation of the stack in our DFT code, 10 runs (367 atoms): 498 to 1,715 s each on 16 vCPUs (AMD EPYC, Intel Xeon)."]}